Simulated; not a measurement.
{"formula": "CrRh3", "space_group": "P6_3/mmc", "property": "electric field gradients and quadrupole couplings", "method": {"name": "r²SCAN", "program": "dft", "known_error": "In our tests on 74 crystals, none a known magnet or with a U, 83 quadrupole couplings lay typically 10% from the measured ones, but small ones can be far off, and in four salts with nearly degenerate d orbitals Fe's Mössbauer splittings were mostly 1.6 to 3 times too large."}, "notes": ["The gradients are for atoms at rest. Vzz is the tensor's principal value of largest size. A coupling is the size of eQVzz/h, for the isotope's tabulated quadrupole moment Q (Stone, IAEA, INDC(NDS)-0833, 2021).", "The gradients are those of the magnetic state, whose order, uneven filling of the orbitals or slight distortion can give a site a gradient or an asymmetry that the structure's symmetry forbids. Where it makes a site's atoms differ, the largest is given. An NQR line leaves out the hyperfine field of that order, which would split it.", "The remaining notes are on the crystal's structure and ground state.", "r²SCAN puts the magnetic metals Cr, Fe and Co too low in energy beside many of their compounds, so one that has been made can seem unstable, most of all where that element is among its competing phases.", "r²SCAN can give a metal moments that are too large, or that the real one lacks, and can choose the wrong order."], "caution": "Some of these results are doubtful; see the notes after them.", "structure": {"cell": {"a": 5.39, "c": 4.294}, "sites": [["Cr", "2c", "1/3", "2/3", 0.25], ["Rh", "6h", 0.8319, 0.6638, 0.25]], "relaxed_in": "r²SCAN", "starting_structure": "a calculated one from the Alexandria database"}, "values": {"sites": {"Cr": {"Vzz_1e21_V_per_m2": -0.05, "asymmetry": 0.0, "Vzz_axis": "along c", "isotope": "53Cr", "quadrupole_coupling_size_MHz": 0.169, "highest_NQR_line_MHz": 0.085}, "Rh": {"Vzz_1e21_V_per_m2": -0.89, "asymmetry": 0.77}}}, "ground_state": {"method": "r²SCAN", "program": "dft", "energy_above_hull_meV_per_atom": 25, "magnetic_order": "antiferromagnetic"}, "notes_on_the_results": {"notes": ["By Löwdin's projections, Cr's d orbitals hold 4.94 electrons, and dxy + dx²−y² − (dxz + dyz)/2 − dz² is +0.01, with z along the axis of Vzz. These counts move charge from anions to cations, so they compare only between sites with like neighbours, and to about 0.03 electron. A positive imbalance makes Vzz more positive, but uneven p orbitals, which aren't counted, often outweigh it.", "At Rh, a coarser mesh of k-points may change the gradient by up to a quarter, or by 0.04 × 10²¹ V/m² where it is small.", "The remaining notes are on the crystal's structure and ground state.", "The crystal lies 25 meV per atom above another structure of this formula, one from the Materials Project in space group Pm-3m.", "In its magnetic order, a distortion shifts atoms by up to 0.02 Å, which is averaged out in the structure that is given."]}, "run_times": {"this_property": ["r²SCAN single point with electric field gradients, 2 runs (16 atoms, spin-polarised): 19 s (450 k-points) and 39 s (1,125 k-points) on 16 vCPUs (AMD EPYC).", "r²SCAN single point (16 atoms, 450 k-points, spin-polarised): 26 s on 16 vCPUs (AMD EPYC).", "Together these used 22 vCPU-minutes."]}}